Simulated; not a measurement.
{"formula": "BaFeAgP", "space_group": "P4/nmm", "property": "magnetic ordering temperature, exchange couplings and magnons", "method": {"name": "r²SCAN linear response, with a classical Monte Carlo", "program": "The DFT code and UppASD 6.0.2"}, "notes": ["The spins are turned slightly, with all the electrons free to relax, and the energy is mapped on E = −Σ J e·e over pairs of unit vectors, so a positive J favours parallel spins.", "The response is on a k-mesh of 243 points, with 172 empty bands and a smearing of 0.1 eV.", "The model leaves out anisotropy, which can hold a collinear order against a small gain.", "The Curie–Weiss temperature is much rougher than an ordering temperature, and can have the wrong sign where couplings compete.", "A coupling's neighbours are the number of such pairs that an atom of its first site has, on average.", "The remaining notes are on the crystal's structure and ground state.", "r²SCAN puts the magnetic metals Cr, Fe and Co too low in energy beside many of their compounds, so one that has been made can seem unstable, most of all where that element is among its competing phases.", "In square sheets of Fe in tetrahedra, r²SCAN gives moments that are too large, and often a gap. Real crystals with such sheets are mostly metals, with smaller moments or, as in FeSe and LiFeAs, no magnetic order.", "r²SCAN can give a metal moments that are too large, or that the real one lacks, and can choose the wrong order."], "caution": "Some of these results are doubtful; see the notes after them.", "values": {"neel_temperature_K": null, "mean_field_temperature_K": null, "curie_weiss_temperature_K": -1010, "model_keeps_the_order": false, "magnon_bandwidth_meV": null, "mean_spins_with_what_they_induce_μB": {"Fe": 2.51}, "chief_couplings": [{"pair": "Fe–Fe", "distance_Å": 2.77, "neighbours": 2, "spins": "opposed", "J_meV": -94.1}, {"pair": "Fe–Fe", "distance_Å": 2.77, "neighbours": 2, "spins": "parallel", "J_meV": 31.2}, {"pair": "Fe–Fe", "distance_Å": 3.92, "neighbours": 4, "spins": "opposed", "J_meV": -33.6}, {"pair": "Fe–Fe", "distance_Å": 5.54, "neighbours": 2, "spins": "parallel", "J_meV": 7.1}, {"pair": "Fe–Fe", "distance_Å": 5.54, "neighbours": 2, "spins": "parallel", "J_meV": -5.6}, {"pair": "Fe–Fe", "distance_Å": 6.19, "neighbours": 4, "spins": "opposed", "J_meV": -1.0}, {"pair": "Fe–Fe", "distance_Å": 6.19, "neighbours": 4, "spins": "parallel", "J_meV": 0.8}, {"pair": "Fe–Fe", "distance_Å": 12.44, "neighbours": 8, "spins": "parallel", "J_meV": -0.35}]}, "structure": {"origin_choice": 2, "cell": {"a": 3.916, "c": 11.804}, "sites": [["Ba", "2c", 0.25, 0.25, 0.2526], ["Fe", "2a", 0.75, 0.25, 0], ["Ag", "2b", 0.75, 0.25, 0.5], ["P", "2c", 0.25, 0.25, 0.8945]], "relaxed_in": "r²SCAN", "starting_structure": "a calculated one from the Alexandria database"}, "ground_state": {"method": "r²SCAN", "program": "dft", "energy_above_hull_meV_per_atom": 103, "magnetic_order": "antiferromagnetic"}, "notes_on_the_results": {"notes": ["In this calculation it is a metal.", "All of one atom's couplings add up to: Fe +402 meV. In such a sum each counts as positive where it favours this order. The model fades them out between 7 and 14 Å, and each sum is of the faded ones, though the chief couplings are given whole. Pairs that the crystal's symmetry relates have different couplings in this order, which no Heisenberg model on a rigid lattice would give. One cause may be that the order strains the cell, so that the pairs' lengths differ from those listed by up to 0.05 Å. The couplings are therefore averaged for all but the magnons, and then add up to: Fe +149 meV. In the model, parallel spins lie 205 meV per spin above this order, with the structure held.", "Cooled in UppASD, the model ends in a spiral or canted state, 0.47 meV per spin below this order. That gain is 0.6% of the cooled state's energy. In that state the Fe–Fe pairs at 2.77 Å that are opposed in this order have a mean cosine of +1.00, and the Fe–Fe pairs at 2.77 Å that are parallel in this order have a mean cosine of −1.00.", "In a classical Monte Carlo (UppASD) the cooled state orders at 269 K, against 580 K in mean field. Since that state isn't the collinear order that was calculated, neither of its temperatures is given as a value. Couplings from small turns may not hold so far from the calculated order, so they suggest only that turning some spins would lower it. In one direction its order has next to no stiffness, since its layers or chains are hardly coupled or since couplings cancel, and a lone layer or chain of such spins never quite orders. So the Monte Carlo's figure is only an estimate: the temperature at which the order spreads across the finite sample that was simulated, or across one of its layers. Whether and where the real crystal orders would depend on its anisotropy and on quantum fluctuations, which are left out. In at least one direction its spins are joined only by pairs over 10.5 Å apart, whose couplings the model mostly or wholly fades out, so the metal's own may be stronger.", "The remaining notes are on the crystal's structure and ground state.", "In its magnetic order, a distortion strains the crystal by up to 0.9%, which is averaged out in the structure that is given."]}, "run_times": {"this_property": ["r²SCAN single point (16 atoms, 48 k-points, spin-polarised, light settings): 16 s on 4 vCPUs (AMD EPYC).", "r²SCAN single point with exchange couplings (16 atoms, 243 k-points, spin-polarised): 49 min on 16 vCPUs (Intel Xeon).", "UppASD, classical Heisenberg Monte Carlo temperature scan with the model's ground state and spin waves (4 spins and 244 couplings per cell, supercells of some thousands of spins): 41 s on 16 vCPUs (Intel Xeon).", "Together these used 13 vCPU-hours."]}}